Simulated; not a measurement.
{"formula": "C6H6MnN4S2", "space_group": "P2_1/c", "property": "altermagnetism and spin splitting", "method": {"name": "r²SCAN+rVV10", "program": "dft", "known_error": "Its classing of a given order agreed with a second analysis for all 137 antiferromagnets in our tests, so it is as sure as the calculated order and structure."}, "notes": ["The remaining notes are on the crystal's structure and ground state.", "Without a U, the gap in r²SCAN+rVV10 of a compound with moments on an open d shell can be several times too narrow.", "r²SCAN+rVV10 can choose the wrong magnetic order, or give one to a crystal that really has none."], "values": {"is_altermagnet": false, "largest_spin_moment_within_a_sphere_μB": 4.06, "best_other_order_less_best_altermagnet_meV_per_magnetic_atom": -9.2}, "structure": {"cell": {"a": 8.885, "b": 8.873, "c": 13.722, "beta": 113.6}, "sites": [["Mn", "4e", 0.0146, 0.0496, 0.3884], ["C", "4e", 0.1383, 0.7203, 0.3463], ["C", "4e", 0.1416, 0.6068, 0.609], ["C", "4e", 0.2069, 0.0424, 0.1117], ["C", "4e", 0.3069, 0.0928, 0.6041], ["C", "4e", 0.3512, 0.2952, 0.8887], ["C", "4e", 0.4828, 0.7461, 0.5849], ["N", "4e", 0.0908, 0.727, 0.6056], ["N", "4e", 0.1072, 0.6577, 0.8657], ["N", "4e", 0.167, 0.0543, 0.5638], ["N", "4e", 0.2168, 0.1678, 0.3652], ["H", "4e", 0.1311, 0.1248, 0.1304], ["H", "4e", 0.2082, 0.0693, 0.0343], ["H", "4e", 0.332, 0.0472, 0.1727], ["H", "4e", 0.3968, 0.6694, 0.0358], ["H", "4e", 0.4615, 0.6405, 0.5403], ["H", "4e", 0.4649, 0.729, 0.6584], ["S", "4e", 0.1795, 0.5498, 0.3211], ["S", "4e", 0.4944, 0.1465, 0.6519]], "relaxed_in": "r²SCAN+rVV10", "starting_structure": "a measured one from the Crystallography Open Database"}, "ground_state": {"method": "r²SCAN+rVV10", "program": "dft", "energy_above_hull_meV_per_atom": 245, "magnetic_order": "antiferromagnetic"}, "notes_on_the_results": {"notes": ["In the calculated order, spins are opposed in all of the Mn–Mn pairs at 3.30 Å. The real crystal's pattern can be another.", "It isn't an altermagnet, since an inversion takes one spin's atoms to the other's, which makes the two spins' bands the same at every k-point. Of the orders that were searched, the best altermagnet lies 9.2 meV per Mn higher. That compares the best order of each sort on the structure and k-points of the search's rougher runs, and so leaves out what each gains by relaxing.", "The remaining notes are on the crystal's structure and ground state.", "Its volume ends 5% smaller than in the measured structure from which it began. The calculation leaves out thermal and zero-point expansion."]}}